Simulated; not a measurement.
{"formula": "La3Si5", "space_group": "P-62c", "property": "plasma frequency and Fermi velocity", "method": {"name": "r²SCAN", "program": "The DFT code and BoltzTraP2 26.3.1", "known_error": "In our tests on 28 metals, its plasma frequencies missed the measured ones by 13% in the median and were mostly too high, most of all in the magnets Fe and FeSn, at 1.7 and 2.6 times the measured."}, "notes": ["BoltzTraP2 interpolated the bands from 320 irreducible k-points. The sums over the Fermi surface are at 300 K, without spin–orbit coupling. The plasma frequency is Drude's, unscreened. All electrons are taken to have one mean free path λ, which isn't calculated. Correlations that make electrons heavier are left out."], "structure": {"cell": {"a": 7.039, "c": 8.792}, "sites": [["La", "6g", 0.3337, 0, 0], ["Si", "2b", 0, 0, 0.25], ["Si", "2c", "1/3", "2/3", 0.25], ["Si", "6h", 0.3445, 0.3291, 0.25]], "relaxed_in": "r²SCAN", "starting_structure": "a calculated one, made by putting other elements into a structure from the Materials Project or the Crystallography Open Database and relaxing it with the learned potential PET-OMat"}, "values": {"plasma_frequency_eV": 2.3, "rms_fermi_velocity_1e5_m_per_s": 3.67, "resistivity_times_mean_free_path_1e-16_ohm_m2": 37.4, "lowest_plasma_frequency_eV": 1.08, "highest_plasma_frequency_eV": 2.71, "resistivity_times_mean_free_path_along_best_axis_1e-16_ohm_m2": 27.3, "resistivity_times_mean_free_path_along_worst_axis_1e-16_ohm_m2": 145}, "ground_state": {"method": "r²SCAN", "program": "dft", "energy_above_hull_meV_per_atom": 0, "magnetic_order": "none"}, "notes_on_the_results": {"notes": ["The plasma frequency is 2.71 eV in the ab plane and 1.08 along c, with a root mean square of 2.30. On their own k-mesh, these sums have 0.35 states per eV and atom at the Fermi level.", "The resistivity times λ is 27.3 × 10⁻¹⁶ Ω m² in the ab plane and 145 along c, with a harmonic mean of 37.4."]}, "run_times": {"this_property": ["r²SCAN single point with band energies, 7 runs (16 atoms, 180 k-points): from 21 s (bands at 32 k-points) to 57 s (bands at 320 k-points) on 16 vCPUs, summing to 4.5 min.", "BoltzTraP2, band interpolation and Boltzmann transport, 4 runs (16 atoms, 6 bands): from 2 s (126 irreducible k-points) to 3 s (320 irreducible k-points) on 4 vCPUs (Intel Xeon), summing to 11 s.", "Together these used 72 vCPU-minutes."]}}